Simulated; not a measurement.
{"step": "RhCl(CO)2* + O* → RhCl(CO)* + CO2*", "face": "Rh(100)", "about": "Part of a network of reactions for the thermal atomic layer deposition of Rh on itself. The slab was cut from the crystal at rev-vdW-DF2's lattice (a = 3.811 Å), and is 7.6 Å thick, with its lowest 60% of atoms held. In rev-vdW-DF2 its surface energy is 14% above that of the lowest face that was tried, (111). In rev-vdW-DF2's tests of this slab with Cl, CO and an adatom, a finer k-mesh than the energies' moved an energy of adsorption by up to 0.01 eV (0.6%), a wider cell (where the site was the same) by 0.007 eV (0.4%), and more held layers by 0.02 eV (1.1%), where the percentages are of those energies' mean size.", "method": "Plane-wave PAW DFT in our DFT code. rev-vdW-DF2 made the structures and vibrations, from starts that learned potentials proposed, and r²SCAN+rVV10, optB88-vdW and RPBE are single points on those structures. optB88-vdW is close kin to rev-vdW-DF2, so their agreement shows little, and RPBE has no dispersion, so it binds large fragments too weakly. A star marks what is adsorbed. Each fragment is alone in its cell on a clean face, where a film that grows is crowded and rough. Energies are electronic, with no zero-point energy unless they say so. The slab is Rh80, with its lowest 48 atoms held, in a cell of 1.16 nm² by 25 Å, with a dipole correction. Its k-mesh is 2×2 shifted for structures and 3×3 for energies, which are extrapolated from a Gaussian smearing of 0.2 eV. Each energy had a search for lower electronic states. rev-vdW-DF2's also tested for a magnet, and the other methods have spin only where it found one. Wavenumbers are with the slab held still, so by the reduced mass the stretch of a bond to one of its atoms is too low, by up to about half where that atom is much the lighter. Reactants and products are each at their lowest found, and apart, from runs that aren't among those timed here. For a metal complex that any cycle doses, a whole silane, H2, O2, O3 and N2O, that is only among the forms in which it lands from the gas. Atoms count as bonded within 1.22 times the sum of their covalent radii plus 0.1 Å, and hollows of different stacking aren't told apart.", "search": "The learned potential PET-MAD began 36 scans and 80 guesses with the bonds half made, and refined the lowest. Another learned potential climbed from 32 copies of the lowest tops. DFT tried 2 of the lowest paths, and a lower one may exist. Moves between sites and conformers are taken to be faster than the step. One calculator jumped between all these structures, which is the likely cause of any warning on its trajectory's energy.", "known_errors": ["Against 15 barriers of small molecules on Ru, Rh, Ir and NiAl, derived from measurements (three are those of functionals that match molecular beams, one of them RPBE), the mean absolute error was 0.41 eV (46% of the mean size) in rev-vdW-DF2, 0.50 (55%) in r²SCAN+rVV10, 0.35 (39%) in optB88-vdW and 0.16 (18%) in RPBE. On average rev-vdW-DF2 put the 7 from the gas 0.56 eV (77%) too low, the 5 splittings on the surface 0.29 eV (31%) too low and the 3 recombinations 0.28 eV (22%) too high. In rev-vdW-DF2, 29 differences between them of over 0.2 eV (0.87 on average) were 58% off, and 86% had the right sign. So rev-vdW-DF2 missed our pass mark (0.2 eV and 25%, with differences under 50% off and 85% right in sign). RPBE met it. Trends between faces are barely tested. No measured case had a halogen, a precursor or a large ligand, or was on Mo or a silicide.", "In all 26 whole reactions that were checked against tabulated enthalpies (of metal halides, carbonyls and RuO₄), all four methods put the way from the gaseous precursor to the film too far uphill, by a mean 1.6 to 1.9 eV a molecule (47% to 57% of the mean size). Their spread doesn't show this error, and how it's shared among the steps is unknown.", "A random 162 steps were searched again on PET-MAD alone, about three times as hard and from another seed. In rev-vdW-DF2 its top was over 0.1 eV lower (about 14% of a typical barrier) in 24, and that much higher in 11. Only 10 of the lower ones were converged saddles that lead to the products, and those were at most 0.5 eV lower.", "As a test of the program alone, VASP made r²SCAN+rVV10 single points on the same structures for 1099 steps of smaller fragments without spin. Its barriers differed from our DFT code's by a mean 0.004 eV (0.6% of their mean size), and by at most 0.03."], "outcome": "The top is a saddle that was converged on DFT's forces, with a negative curvature along its mode. DFT relaxations from its two sides gave the structures before and after it. Those could stop at 0.05 eV/Å, so either may be a shelf and no true minimum. It's the highest point of a path of several stages, not all of which DFT followed.", "top_above_the_reactants_eV": {"rev-vdW-DF2": 1.31, "r²SCAN+rVV10": 1.43, "optB88-vdW": 1.29, "RPBE": 1.3, "range": "0.14 eV, 11% of their mean size (0.14 eV without RPBE)"}, "reaction_energy_eV": {"rev-vdW-DF2": 0.33, "r²SCAN+rVV10": 0.3, "optB88-vdW": 0.36, "RPBE": 0.35, "range": "0.06 eV, 18% of their mean size (0.06 eV without RPBE)", "signs": "agree"}, "rates": {"about": "By transition-state theory, at kT/h over the highest in free energy of the top and the two sides, with no tunnelling, diffusion or count of equivalent paths. Where two fragments meet, a constant is per site, and is to be multiplied by both coverages. The adsorbate's atoms vibrate harmonically on a rigid slab, with imaginary modes and those under 50 cm⁻¹ raised to that, which understates the entropy of what is loosely bound.", "°C": [200, 300, 400], "forward": {"rev-vdW-DF2_zero_point_change_to_the_top_eV": 0.0, "rev-vdW-DF2_prefactor_over_the_top_at_300_°C_per_s": "6.6e+12", "log10_rate_constant_per_s": {"rev-vdW-DF2": [-1.1, 1.4, 3.1], "r²SCAN+rVV10": [-2.4, 0.3, 2.1], "optB88-vdW": [-0.9, 1.5, 3.2], "RPBE": [-1.0, 1.4, 3.1], "range": [1.5, 1.2, 1.1], "range_without_RPBE": [1.5, 1.2, 1.1]}}, "backward": {"rev-vdW-DF2_zero_point_change_to_the_top_eV": -0.05, "rev-vdW-DF2_prefactor_over_the_top_at_300_°C_per_s": "6.1e+13", "log10_rate_constant_per_s": {"rev-vdW-DF2": [3.8, 5.6, 6.9], "r²SCAN+rVV10": [2.2, 4.3, 5.8], "optB88-vdW": [4.3, 6.1, 7.3], "RPBE": [4.2, 5.9, 7.2], "range": [2.1, 1.8, 1.5], "range_without_RPBE": [2.1, 1.8, 1.5]}}}, "in_rev-vdW-DF2": {"apart": {"RhCl(CO)2*": "Rh to 4 Rh; C to 1 Rh (×2); Cl to 1 Rh", "O*": "O to 4 Rh", "RhCl(CO)*": "Rh to 4 Rh; C to 1 Rh; Cl to 1 Rh", "CO2*": "O to 2 Rh; C to 2 Rh; O to 1 Rh"}, "along_the_path": {"before": {"eV_against_the_top_on_the_structures_mesh": -1.11, "parting_Rh1–C2_Å": 2.05, "forming_C2–O7_Å": 4.13, "bonded": "Rh to 4 Rh; C to 1 Rh; Cl to 2 Rh; O to 4 Rh"}, "top": {"eV_against_the_top_on_the_structures_mesh": 0.0, "parting_Rh1–C2_Å": 2.19, "forming_C2–O7_Å": 1.74, "bonded": "Rh to 4 Rh; C to 1 Rh; Cl to 2 Rh; O to 2 Rh"}, "after": {"eV_against_the_top_on_the_structures_mesh": -0.21, "parting_Rh1–C2_Å": 2.3, "forming_C2–O7_Å": 1.37, "bonded": "Rh to 4 Rh; C to 1 Rh; Cl to 2 Rh; O to 2 Rh"}}, "at_the_top": {"bonds_to_the_slab_Å": {"Rh1–Rh(s)": [2.6, 2.65, 2.65, 2.78], "C2–Rh(s)": [2.04], "Cl6–Rh(s)": [2.38, 2.49], "O7–Rh(s)": [1.98, 2.01]}, "own_bonds_Å": {"Rh1–C2": 2.19, "C2–O3": 1.19, "Rh1–C4": 1.87, "C4–O5": 1.15, "Rh1–Cl6": 2.74, "C2–O7": 1.74}, "bader_charge_e": -1.04, "bader_charges_e": {"Rh1": 0.31, "C2": 0.98, "O3": -1.08, "C4": 0.98, "O5": -1.09, "Cl6": -0.4, "O7": -0.74}, "work_function_eV": {"clean": 5.37, "with_it": 5.79}, "d_band_centre_of_the_bonded_atoms_when_clean_eV": -1.69, "largest_move_of_a_slab_atom_Å": 0.16, "wavenumbers_cm-1": "425i 40 51 58 81 91 112 144 155 158 227 234 292 347 366 390 400 453 577 1699 1995", "structure_Å": "Rh1 0.00 0.00 1.90; C2 0.63 -2.10 1.89; O3 1.09 -2.49 2.92; C4 -1.46 -0.13 3.05; O5 -2.40 -0.22 3.71; Cl6 1.31 2.40 2.05; O7 -0.89 -2.86 1.48; Rh(s) -1.34 -1.45 0.12; Rh(s) -1.30 1.22 0.01; Rh(s) 1.46 -1.55 0.10; Rh(s) 1.50 1.15 0.03; Rh(s) 1.46 3.90 0.07; Rh(s) -1.22 -4.23 0.09"}}, "run_times": ["a search for a fragment's poses with the learned potential PET-MAD (86 atoms): 1,811 s on 16 vCPUs (Intel Xeon).", "a search for a step's saddles with the learned potential PET-MAD (87 atoms): 3,437 s on 16 vCPUs (Intel Xeon).", "rev-vdW-DF2 search for a saddle and its ends in our DFT code, with the learned potential PET-MAD choosing the steps (87 atoms): 2,055 s on 16 vCPUs (AMD EPYC).", "rev-vdW-DF2 relaxation of a slab in our DFT code (80 atoms): 67 s on 16 vCPUs (Intel Xeon).", "rev-vdW-DF2 single point on a slab in our DFT code, with a search for lower electronic states, 3 runs (80 to 87 atoms): 36 to 1,438 s each on 16 vCPUs (AMD EPYC, Intel Xeon).", "r²SCAN+rVV10 single point on a slab in our DFT code, with a search for lower electronic states, 2 runs (80 to 87 atoms): 157 to 196 s each on 16 vCPUs (AMD EPYC).", "optB88-vdW single point on a slab in our DFT code, with a search for lower electronic states, 2 runs (80 to 87 atoms): 95 to 129 s each on 16 vCPUs (AMD EPYC, Intel Xeon).", "RPBE single point on a slab in our DFT code, with a search for lower electronic states, 2 runs (80 to 87 atoms): 153 to 168 s each on 16 vCPUs (Intel Xeon).", "searches for saddles and their ends with a learned potential, and not DFT (87 atoms): 7 s on one shared H100.", "rev-vdW-DF2 force constants of an adsorbate by finite differences in our DFT code, 2 runs (87 atoms): 534 to 1,018 s each on 16 vCPUs (AMD EPYC, Intel Xeon)."]}